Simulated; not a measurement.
{"formula": "CaCrOTe2", "space_group": "C2/m", "property": "surface energy and work function", "of": {"face": "(2 0 -1)", "termination": "half a plane of Te, with half a plane of Cr at 0.53 Å, half a plane of Te at 1.06 Å and Te at 1.91 Å beneath it as cut"}, "method": {"name": "r²SCAN on a slab", "program": "dft", "known_error": "In our r²SCAN tests on four faces of Fe and Ni, work functions were 0.25 to 1.0 eV too low, and Fe's mean surface energy matched measurement; other magnets' are untested."}, "notes": ["The slab was started in the crystal's magnetic order, and no other was tried at the face.", "The surface stress is rough: in our test on one face of a metal, it went from 0.8 to 1.9 N/m with the mesh and the thickness.", "The moments are sizes, for each element's outermost atoms, however deep those lie. Each is within a sphere whose radius is about 0.4 of its atom's shortest bond, so a change in that bond at the face changes the value by that alone.", "The cut isn't flat, but goes round some atoms.", "The cut breaks 7.2 Ca–Te (3.35 to 3.47 Å), 2.4 Cr–O (1.94 Å) and 2.4 Cr–Te (2.78 Å) bonds per nm², for the two new faces together.", "The slab is bare and stoichiometric. A learned potential (PET-OMat) chose its cut and starting positions, from which r²SCAN relaxed it. A reconstruction may have been missed, and no other thickness was tried.", "The values leave out spin–orbit coupling.", "The remaining notes are on the crystal's structure and ground state.", "r²SCAN can give a metal moments that are too large, or that the real one lacks, and can choose the wrong order."], "structure": {"cell": {"a": 12.191, "b": 3.821, "c": 9.328, "beta": 92.49}, "sites": [["Ca", "4i", 0.2154, 0, 0.3578], ["Cr", "2a", 0, 0, 0], ["Cr", "2d", 0, 0.5, 0.5], ["O", "4i", 0.3457, 0, 0.5421], ["Te", "4i", 0.0564, 0, 0.7147], ["Te", "4i", 0.3499, 0, 0.9348]], "relaxed_in": "r²SCAN", "starting_structure": "a calculated one, made by putting other elements into a structure from the Materials Project or the Crystallography Open Database and relaxing it with the learned potential PET-OMat", "slab": {"atoms": 40, "thickness_A": 10.4, "surface_cell": {"a": 3.82, "b": 21.84, "gamma": 90.0}}}, "values": {"surface_energy_J_per_m2": 0.47, "work_function_eV": 5.36, "tensile_surface_stress_averaged_over_directions_N_per_m": 0.3, "outer_atoms_move_out_from_slab_middle_A": {"Te": -0.14}, "moment_within_spheres_of_topmost_atoms_μB": {"Cr": 1.91}, "their_moment_within_spheres_in_the_crystal_μB": {"Cr": 2.43}}, "ground_state": {"method": "r²SCAN", "program": "dft", "energy_above_hull_meV_per_atom": 204, "magnetic_order": "antiferromagnetic"}, "notes_on_the_results": {"notes": ["Another cut of this face gives 0.59 J/m²."]}, "run_times": {"this_property": ["The learned potential PET-OMat, first guess at the structure, which DFT may not use (20 atoms): 11 s on 4 vCPUs (AMD EPYC).", "The learned potential PET-OMat, screening and relaxations of candidate slabs, 5 runs: from 89 s (at most 96 atoms, 1 face) to 3.5 min (at most 96 atoms, 14 faces) on 16 vCPUs, summing to 9.7 min.", "r²SCAN relaxation in a fixed cell, 5 runs (spin-polarised, cell with vacuum): from 1.7 min (20 atoms, 40 k-points, 8 steps) to 21 min (80 atoms, 15 k-points, 13 steps) on 16 vCPUs, summing to 49 min.", "r²SCAN single point, 10 runs (spin-polarised): from 74 s (20 atoms, 540 k-points) to 12 min (80 atoms, 40 k-points, cell with vacuum) on 16 vCPUs (AMD EPYC), summing to 39 min.", "Together these used 26 vCPU-hours.", "These runs were for 5 cuts of its faces together."]}}